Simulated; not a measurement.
{"property": "binding of a point defect to a dislocation", "host": "GaSb", "host_structure": "zinc-blende", "dislocation": "30° Shockley partial", "burgers_vector": "1/6⟨112⟩, 2.50 Å long", "line": "⟨110⟩", "glide_plane": "{111}", "core": "Ga core", "form": "glide set, with its core atoms paired along the line", "defect": "interstitial Cu", "series": ["Interstitials at the 30° Shockley partial (Ga core) in GaSb, by defect", "Interstitial Cu at the dislocations of GaSb, by dislocation"], "definition": "The defect's energy in the perfect crystal less that at its best place found at the core, each over the same cell without it, so that a positive value means attraction. The defect is defined by the atoms added and removed, and may take any shape. The main value has the Fermi level at the middle of each method's own gap, and on each side the charge that HSE06 makes stable there, among those found. The cores' own bands keep their filling.", "cell": "A periodic cell of 576 atoms, 17.3 Å long along the line, has two straight dislocations of opposite sign, joined by a ribbon of intrinsic stacking fault. Each lies 21 Å from the nearest other, and the cell was strained to cancel its mean stress, except along the line. The two cores are chemically unlike, and can carry opposite charges, which shifts each one's electrostatic potential. One dislocation takes the defect.", "method": "Plane-wave PAW DFT in our DFT code, at 0 K, with no vibrations or spin–orbit coupling. Every run has a cutoff of 330 eV (the middle of its fade, and below the program's default for many elements), with our DFT code's larger frozen core for Sb, and Gaussian smearing of 0.01 eV. r²SCAN relaxed the structures, at its own lattice. The values in HSE06 and a dielectric-dependent r²SCAN hybrid (6.4% exact exchange, which is 1/ε∞ in r²SCAN) are single points on those. Each supercell's energy follows our DFT code's search for lower electronic states, magnetic ones included. The reference is a perfect supercell of 576 atoms with the same length along the line. Forces are under 0.02 eV/Å, at the k-point (¼, ¼, ¼). Charged cells have Kumagai and Oba's correction, with r²SCAN's static permittivity (a mean of 16.8), and the two cells are aligned by the potential at the atoms farthest from the cores. A charge counts only where our own test finds its carriers bound to the defect, and not spread through the cell or along a core. A carrier that only a hybrid's own relaxation would trap is missed.", "search": "At the core the learned potential PET-MAD made 96 relaxations, from unlike hollows and other places and from random leaps. At each charge of the main search another learned potential relaxed 76 starts. In 128 more in all, the interstitial had changed places with a near atom. DFT relaxed 22 structures: the lowest of those, and at other charges its own lowest and some with a bond opened. The perfect crystal was searched likewise, with 10 in DFT.", "known_errors": "This kind of calculation missed its small check against measurements. In Si, r²SCAN binds neutral O 44% and neutral B 90% more strongly than measured, and neutral Au 53% more weakly, though measurements average over sites. A weaker check of sites, mostly against images of nitride alloys, passed with 9 of 10: in eight cases in GaN, AlN and diamond (four from one experiment) r²SCAN puts the solute on the observed side of the core, as its size alone would, and in GaN it picks the dislocation that gathers more Al, but not the one that gathers more Mg. Binding energies in other hosts, and the charge levels, are unchecked. In 15 repeats, a cell with 1.8 times the atoms changed r²SCAN's binding by 0.025 eV (3%) on average, and by up to 0.08 eV (20%) for a charged dopant in GaAs. In 5, a longer line changed it by 0.016 eV (1%) on average. In 29 random cases, two searches from different seeds, one twice as wide and neither with exchanges of atoms, gave main values within 0.05 eV in 25. For a vacancy and an interstitial in SiC they differed by 0.6 and 0.7 eV (19 and 66%). In 6 cases the energy at some charge differed by over 0.1 eV, so the other charges and the levels are less sure. On 67 bindings in 14 semiconductors, r²SCAN in VASP differed by 0.024 eV (2%) on average, and at most by 0.18 eV (43%), for Cu in InP. That leaves out five in which VASP ended in another spin state, and those in which it gave no value. In 58 tests of r²SCAN, PBEsol and RPBE on small cells, these settings gave forces within 0.5% of those at 600 eV with the default cores.", "doubts": ["A charged defect's binding here includes the electrostatic potential of a charged line, which depends on the distance to the other core, and in a real crystal on its screening.", "Some of these results are doubtful; see the notes after them."], "charge": {"at_the_core": 1, "in_the_perfect_crystal": 1}, "binding_energy_eV": {"r²SCAN": 0.49, "HSE06": 0.46, "dielectric-dependent r²SCAN hybrid": 0.49}, "agreement": "All find attraction. They span 0.03 eV, or 6% of their mean size.", "by_charge": {"+3": {"r²SCAN at the core": "3 Ga + 3 Sb at 2.51–2.72 Å, 0.0 μB, but not stable while the clean core is neutral, so the core itself may hold these carriers", "r²SCAN in the perfect crystal": "leaves holes in a band"}, "+2": {"r²SCAN at the core": "leaves holes in a band", "r²SCAN in the perfect crystal": "not calculated"}, "+1": {"r²SCAN at the core": "3 Ga + 3 Sb at 2.49–2.79 Å, 0.0 μB", "r²SCAN in the perfect crystal": "3 Ga + 3 Sb at 2.59–2.64 Å, 0.0 μB", "binding_eV": {"r²SCAN": 0.49, "HSE06": 0.46}}, "0": {"r²SCAN at the core": "4 Sb + 1 Ga at 2.55–2.62 Å, 1.0 μB, and metastable, as freeing carriers to a band gains 0.34 eV", "r²SCAN in the perfect crystal": "4 Ga + 6 Sb at 2.64–3.10 Å, 1.0 μB, and metastable, as freeing carriers to a band gains 0.45 eV"}, "−1": {"r²SCAN at the core": "4 Sb + 1 Ga at 2.55–2.65 Å, 0.0 μB, and metastable, as freeing carriers to a band gains 0.05 eV", "r²SCAN in the perfect crystal": "1 Ga + 4 Sb at 2.41–2.63 Å, 0.0 μB, and metastable, as freeing carriers to a band gains 0.09 eV"}, "−3": {"r²SCAN at the core": "leaves electrons in a band", "r²SCAN in the perfect crystal": "leaves electrons in a band"}}, "charge_levels": {"about": "Transitions between the charges that count, in eV above the perfect crystal's valence edge, so with no shallow, hydrogen-like ones. HSE06 has only the charges that r²SCAN makes stable in or near its gap, at the core or in the crystal. The core's are given only within the window in which the clean core stays neutral, as judged by the clean array's bands and by opening a bond to trap two carriers.", "r²SCAN": {"crystal's_gap": 0.42, "in_the_perfect_crystal": "none found", "window": [0.09, 0.36], "at_the_core": "none found", "binding_eV_with_the_Fermi_level_at_the_window's_ends": [0.49, 0.49]}, "HSE06": {"crystal's_gap": 0.78, "in_the_perfect_crystal": {"+1/−1": 0.69}, "window": [0.1, 0.69], "at_the_core": {"+1/−1": 0.63}, "binding_eV_with_the_Fermi_level_at_the_window's_ends": [0.46, 0.57]}}, "by_place": {"about": "r²SCAN's binding at each unlike place that it relaxed, with the charge +1 there and in the perfect crystal. It leaves out 1 where the defect didn't hold that charge or the other dislocation changed, which may be lower.", "columns": ["x from the core's middle (Å)", "y", "the clean site's volume (% over the crystal's)", "nearest atoms", "binding (eV)"], "rows": [[0.2, -1.7, 2.7, "3 Ga + 3 Sb at 2.49–2.79 Å", 0.49], [0.0, -1.6, 3.0, "3 Ga + 3 Sb at 2.56–2.71 Å", 0.46], [0.7, 0.2, 2.9, "2 Ga + 3 Sb at 2.48–2.92 Å", 0.38], [4.0, -1.7, 2.2, "2 Ga + 3 Sb at 2.41–2.62 Å", 0.37], [3.7, -1.8, 0.5, "3 Ga + 4 Sb at 2.37–2.83 Å", 0.34], [-0.5, 0.2, 2.6, "2 Ga + 3 Sb at 2.47–3.01 Å", 0.33], [-3.3, 0.4, 2.2, "1 Ga + 4 Sb at 2.52–2.69 Å", -0.06]]}, "structures_in_r²SCAN": {"about": "Of the main states. Atoms are given in Å from the guest, with z along the line, and at the core y normal to {111}. The crystal's nearest neighbours are 2.66 Å apart. An interstitial's clean site is the six nearest atoms of the clean cell. A Löwdin charge depends on its basis, and suits only a comparison of the two places.", "clean_core": {"period_ang": 8.67, "in_8.67_ang_of_line": {"rings_of_3_4_5_or_7_atoms": {"5": 3}, "atoms_without_their_four_usual_neighbours": {"Ga bonded to 1 Ga and 3 Sb": 2}}, "shortest_and_longest_bonds_ang": {"Ga–Sb": [2.61, 2.76], "Ga–Ga": [2.51, 2.51]}, "least_and_greatest_bond_angle_deg": [87, 130]}, "at_the_core": {"ang_from_the_core's_middle": 1.7, "side": "away from the extra half-plane (stretched)", "clean_site's_Voronoi_volume_percent_over_the_crystal's": 2.7, "electron's_potential_energy_at_the_clean_site_over_the_far_atoms'_eV": 0.18, "nearest_atoms": "3 Ga + 3 Sb at 2.49–2.79 Å", "host_atoms_that_moved_over_0.3_bonds": 0, "Lowdin_charge_e": 0.77, "moment_added_to_the_cell_muB": 0.0, "charge_correction_eV": 0.04, "atoms": ["Cu 0.00 0.00 0.00", "Ga 0.00 2.39 -0.68", "Ga 1.95 -1.50 -0.48", "Sb 2.34 1.18 -0.04", "Sb -0.78 -2.30 -1.03", "Sb -2.26 1.23 0.65", "Ga -2.11 -1.45 1.11", "Ga -0.14 2.33 -3.19", "Sb -0.73 -2.27 3.36", "Ga -2.15 -1.44 -3.27", "Sb 3.12 -2.39 1.72", "Ga -3.68 2.04 -1.49", "Ga 1.82 -1.43 3.87", "Sb -2.43 1.18 -3.64", "Ga 3.35 2.14 2.27", "Ga 3.48 2.02 -2.32", "Sb 3.10 -2.38 -2.70"]}, "in_the_perfect_crystal": {"nearest_atoms": "3 Ga + 3 Sb at 2.59–2.64 Å", "host_atoms_that_moved_over_0.3_bonds": 0, "Lowdin_charge_e": 0.77, "moment_added_to_the_cell_muB": 0.0, "charge_correction_eV": 0.04, "atoms": ["Cu 0.00 0.00 0.00", "Ga 1.89 -1.34 -1.15", "Ga -1.95 -1.34 1.06", "Ga 0.61 2.28 1.06", "Sb -0.68 -2.26 -1.18", "Sb 1.90 1.40 -1.18", "Sb -1.98 1.40 1.05", "Ga 1.85 -1.31 3.20", "Sb -0.65 -2.20 3.21", "Sb 1.86 1.35 3.21", "Sb 3.11 -2.20 1.04", "Sb -1.91 1.35 -3.31", "Ga -1.93 -1.30 -3.34", "Ga 0.58 2.26 -3.34", "Ga -3.19 2.26 -1.17"]}}, "notes_on_the_results": {"doubts": ["Our DFT code warned of gap_may_close in HSE06 and the dielectric-dependent r²SCAN hybrid."]}, "run_times": ["r²SCAN relaxation of the host alone in the dipole's cell, with a search for lower electronic states, in our DFT code (576 atoms): 65 s on one H100.", "a search of a defect's sites and shapes, with the learned potential PET-MAD, 2 runs (576 atoms): 250 to 398 s each on 16 vCPUs (AMD EPYC).", "r²SCAN relaxation of the defect in the dipole's cell, with a search for lower electronic states, in our DFT code, 22 runs (577 atoms): 77 to 161 s each on one H100.", "relaxations with a learned potential, and not DFT, 15 runs (577 atoms): 4 to 22 s each on one shared H100.", "r²SCAN relaxation of the host after the guest has left, in the dipole's cell, with a search for lower electronic states, in our DFT code, 3 runs (576 atoms): 93 to 120 s each on one H100.", "HSE06 single point of the defect in the dipole's cell, with a search for lower electronic states, in our DFT code, 2 runs (577 atoms): 168 to 178 s each on one H100.", "HSE06 single point of the host alone in the dipole's cell, with a search for lower electronic states, in our DFT code (576 atoms): 136 s on one H100.", "r²SCAN relaxation of carriers that the clean core traps, in the dipole's cell, with a search for lower electronic states, in our DFT code, 2 runs (576 atoms): 66 to 72 s each on one H100.", "HSE06 single point of carriers that the clean core traps, in the dipole's cell, with a search for lower electronic states, in our DFT code (576 atoms): 133 s on one H100.", "dielectric-dependent r²SCAN hybrid single point of the defect in the dipole's cell, with a search for lower electronic states, in our DFT code (577 atoms): 187 s on one H100.", "dielectric-dependent r²SCAN hybrid single point of the host alone in the dipole's cell, with a search for lower electronic states, in our DFT code (576 atoms): 178 s on one H100.", "r²SCAN relaxation of the host alone in the perfect supercell, with a search for lower electronic states, in our DFT code (576 atoms): 57 s on one H100.", "r²SCAN relaxation of the defect in the perfect supercell, with a search for lower electronic states, in our DFT code, 10 runs (577 atoms): 76 to 119 s each on one H100.", "HSE06 single point of the defect in the perfect supercell, with a search for lower electronic states, in our DFT code, 2 runs (577 atoms): 165 to 178 s each on one H100.", "HSE06 single point of the host alone in the perfect supercell, with a search for lower electronic states, in our DFT code (576 atoms): 136 s on one H100.", "dielectric-dependent r²SCAN hybrid single point of the defect in the perfect supercell, with a search for lower electronic states, in our DFT code (577 atoms): 188 s on one H100.", "dielectric-dependent r²SCAN hybrid single point of the host alone in the perfect supercell, with a search for lower electronic states, in our DFT code (576 atoms): 161 s on one H100."]}